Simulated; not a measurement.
{"formula": "Bi2MgTe4", "space_group": "R-3m", "property": "spin–orbit splittings at the band edges", "method": {"name": "r²SCAN with spin–orbit coupling", "program": "dft", "known_error": "In our tests on 11 semiconductors with no atom heavier than tellurium, r²SCAN's split-off energies were typically 5% under the measured ones (in Carrier and Wei, arXiv:cond-mat/0403409), while its gaps are usually too narrow, and its spin splittings have had only one test against measurement (Sakano et al., arXiv:1205.3005)."}, "notes": ["The bands, and so the gap, were made self-consistent with spin–orbit coupling, with no atom moved.", "The crystal has an inversion, which with time reversal keeps every level twofold, so no band's spins are split.", "The remaining notes are on the crystal's structure and ground state.", "The ground state's two gaps alone don't show whether spin–orbit coupling has inverted the bands.", "Without spin–orbit coupling, the gap in r²SCAN+rVV10 of a compound of Pb, Bi or Po can be far wider than the real one, as it is in PbTe and Bi₂Te₃.", "With spin–orbit coupling a gap in r²SCAN+rVV10 is usually too narrow, unless the bands are inverted, so it needn't be nearer the real one than the gap without."], "caution": "Some of these results are doubtful; see the notes after them.", "structure": {"cell": {"a": 4.337, "c": 42.497}, "sites": [["Bi", "6c", 0, 0, 0.2455], ["Mg", "3a", 0, 0, 0], ["Te", "6c", 0, 0, 0.1282], ["Te", "6c", 0, 0, 0.3714]], "relaxed_in": "r²SCAN+rVV10", "starting_structure": "a calculated one from the Alexandria database"}, "values": {"r²SCAN_gap_without_the_coupling_eV": 1.04, "r²SCAN_gap_with_the_coupling_eV": 0.23, "valence_top_at": "Γ", "conduction_bottom_at": "Γ", "valence_spin_splitting_meV": 0, "valence_spin_splitting_coefficient_α_eV_Å": 0, "conduction_spin_splitting_meV": 0, "conduction_spin_splitting_coefficient_α_eV_Å": 0}, "ground_state": {"method": "r²SCAN+rVV10", "program": "dft", "energy_above_hull_meV_per_atom": 12, "magnetic_order": "none"}, "notes_on_the_results": {"notes": ["In so narrow a gap the coupling may have inverted the bands, which this calculation doesn't check.", "Without the coupling, neither edge is a threefold level that lies clear of the other bands, so no split-off energy is given."]}, "run_times": {"this_property": ["r²SCAN single point, 2 runs (7 atoms): 7 s (49 k-points) and 12 s (196 k-points) on 4 vCPUs (AMD EPYC).", "r²SCAN single point with band energies, 3 runs (7 atoms, 49 k-points): from 8 s (bands at 12 k-points) to 16 s (bands at 43 k-points) on 4 vCPUs (AMD EPYC), summing to 39 s.", "r²SCAN+SOC single point with band energies (7 atoms, 49 k-points, with a search for the band edges over many further k-points): 9 s on 16 vCPUs (AMD EPYC).", "Together these used 6.3 vCPU-minutes."]}}